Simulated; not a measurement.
{"formula": "Pd3ZnAl2", "space_group": "P4/mmm", "property": "relaxed structure and formation energy", "method": {"name": "r²SCAN", "program": "dft", "known_error": "On alloys and other crystals with few anions or none in our tests, it missed measured formation enthalpies by 0.05 eV per atom and volumes by 1.5% on average. Its competing phases and elements may have used any of our builds. Put on one zero, their energies agreed within 0.13 meV per atom in nine of ten, but about one magnetic run in fifty ended in another state."}, "notes": ["A learned potential took the relaxation's first steps, and DFT finished it. No distortion of lower symmetry was looked for, except any that an order of spins or orbitals brings, so the crystal may be unstable against one.", "The hull is built from a list of measured and predicted phases of these elements, in the same method. Most of those were relaxed by a learned potential and then loosely by DFT, which in a few left the potential's cell as it was.", "In our tests the cohesive energies of 22 transition metals missed by 0.4 eV per atom on average, and a compound carries its elements' errors in proportion.", "The states at the Fermi level are averaged over about 0.1 eV.", "A label such as Pd1 counts that element's sites, in the structure's order.", "The formation energy is relative to fcc Pd (ferromagnetic in r²SCAN, unlike the real metal; the moments lower that metal by about 10 meV per Pd atom), hcp Zn and fcc Al.", "Our list of phases has no other structure of this formula, so none was compared."], "structure": {"cell": {"a": 3.031, "c": 9.216}, "sites": [["Pd", "1a", 0, 0, 0], ["Pd", "2g", 0, 0, 0.3276], ["Zn", "1d", 0.5, 0.5, 0.5], ["Al", "2h", 0.5, 0.5, 0.1684]], "relaxed_in": "r²SCAN", "before_relaxation": {"source": "a calculated one from the Alexandria database", "space_group": "P4/mmm", "cell": {"a": 3.085, "c": 9.153}, "sites": [["Pd", "1a", 0, 0, 0], ["Pd", "2g", 0, 0, 0.3261], ["Zn", "1d", 0.5, 0.5, 0.5], ["Al", "2h", 0.5, 0.5, 0.1677]]}}, "values": {"formation_energy_eV_per_atom": -0.801, "energy_above_hull_meV_per_atom": 15, "cohesive_energy_eV_per_atom": 4.29, "band_gap_eV": 0.0, "states_at_fermi_level_per_eV_per_atom": 0.33, "unenhanced_sommerfeld_coefficient_mJ_per_K2_per_mol_of_atoms": 0.77, "density_g_per_cm3": 8.6, "volume_Å3_per_atom": 14.12, "magnetic_order": "none", "dimensions_of_bonding": 3, "is_polar": false, "nearest_neighbours_Å": {"Pd–Al": 2.6, "Pd–Zn": 2.67}, "neighbours": {"Pd1": "8 Al at 2.65 Å and 6 Pd (2 at 3.02 and 4 at 3.03 Å)", "Pd2": "4 Al at 2.60 Å, 4 Zn at 2.67 Å and 5 Pd (1 at 3.02 and 4 at 3.03 Å)", "Zn": "8 Pd at 2.67 Å, 4 Zn at 3.03 Å and 2 Al at 3.06 Å", "Al": "8 Pd (4 at 2.60 and 4 at 2.65 Å), 5 Al (4 at 3.03 and 1 at 3.10 Å) and 1 Zn at 3.06 Å"}, "lowest_mixture_of_other_formulas": [{"formula": "PdAl", "space_group": "P2_13", "share_of_atoms": 0.667, "formation_energy_eV_per_atom": -0.926, "structure_is_from": "the Materials Project"}, {"formula": "PdZn", "space_group": "P4/mmm", "share_of_atoms": 0.333, "formation_energy_eV_per_atom": -0.596, "structure_is_from": "the Materials Project"}], "energy_above_that_mixture_meV_per_atom": 15}, "notes_on_the_results": {"notes": ["The relaxed crystal is itself among the listed phases, one from Alexandria.", "No lower state came from starting with parallel spins."]}, "run_times": {"relaxation_and_ground_state": ["The learned potential PET-MAD, first guess at the structure, which DFT may not use (6 atoms): 11 s on 4 vCPUs (AMD EPYC).", "r²SCAN single point, 5 runs (6 atoms): from 6 s (384 k-points, light settings) to 12 s (1,014 k-points) on 4 vCPUs (AMD EPYC), summing to 45 s.", "r²SCAN relaxation (6 atoms, 432 k-points, 6 steps): 12 s on 4 vCPUs (AMD EPYC).", "r²SCAN relaxation (6 atoms, 1,014 k-points, 4 steps): 5 s on 16 vCPUs (AMD EPYC).", "r²SCAN single point with band energies (6 atoms, 486 k-points, bands at 234 k-points): 16 s on 4 vCPUs (AMD EPYC).", "Together these used 6.9 vCPU-minutes."]}}